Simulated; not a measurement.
{"formula": "Co5Rh", "space_group": "Cmmm", "property": "magnetic ground state among collinear orders", "method": {"name": "r²SCAN", "program": "dft", "known_error": "On metals of V to Ni other than oxides and halides in our tests, it told rightly whether a magnet has a net moment or is an antiferromagnet in 82 of 96, made strong magnets' net moments 14% too large on average, and gave moments to 13 of 22 that have no magnetic order. Its competing phases and elements may have used any of our builds. Put on one zero, their energies agreed within 0.13 meV per atom in nine of ten, but about one magnetic run in fifty ended in another state."}, "notes": ["The moments are spins alone, and a site's is that within a sphere whose radius is about 0.4 of its atom's shortest bond.", "A label such as Co1 counts that element's sites, in the structure's order.", "Moments that are too large can reverse the polarisation's sign, as they do in iron.", "r²SCAN puts the magnetic metals Cr, Fe and Co too low in energy beside many of their compounds, so one that has been made can seem unstable, most of all where that element is among its competing phases.", "In our tests r²SCAN made most magnetic metals' net moments too large, a few by over half. A weak moment can be several times too large, and even a large one may not be real."], "caution": "Some of these results are doubtful; see the notes after them.", "structure": {"cell": {"a": 3.591, "b": 10.781, "c": 3.567}, "sites": [["Co", "2a", 0, 0, 0], ["Co", "4i", 0, 0.3291, 0], ["Co", "4j", 0, 0.1701, 0.5], ["Rh", "2c", 0.5, 0, 0.5]], "relaxed_in": "r²SCAN", "starting_structure": "a calculated one from the Alexandria database"}, "values": {"magnetic_order": "ferromagnetic", "kind_of_order_is_decided_in_this_method": true, "net_moment_μB_per_formula_unit": 10.51, "magnetisation_T": 1.77, "site_moments_μB": {"Co1": 2.11, "Co2": 2.04, "Co3": 2.02, "Rh": 0.87}, "spin_polarisation_at_fermi_level_percent": -59, "list_of_orders": [{"order": "parallel spins", "energy_meV_per_magnetic_atom": 0}, {"order": "spins opposed in none of the Co2–Co3 pairs at 2.47 Å, all of the Co1–Rh pairs at 2.53 Å and all of the Co1–Co2 pairs at 2.57 Å (0.4 μB on Rh)", "energy_meV_per_magnetic_atom": 161}, {"order": "spins opposed in none of the Co2–Co3 pairs at 2.47 Å, all of the Co1–Rh pairs at 2.53 Å and all of the Co1–Co2 pairs at 2.57 Å (0.5 μB on Rh)", "energy_meV_per_magnetic_atom": 170}, {"order": "spins opposed in all of the Co2–Co3 pairs at 2.47 Å, none of the Co1–Rh pairs at 2.53 Å and none of the Co1–Co2 pairs at 2.57 Å", "energy_meV_per_magnetic_atom": 207}]}, "ground_state": {"method": "r²SCAN", "program": "dft", "energy_above_hull_meV_per_atom": 17}, "notes_on_the_results": {"notes": ["By their coarse meshes of k-points, the list's energies can be several meV off.", "The polarisation is averaged over about 0.1 eV, and is negative since it favours the minority spin.", "Another structure of this formula, one from Alexandria in space group Cm, lies 7 meV per atom below the crystal.", "This is the lowest state found from 28 collinear starts. The list's distances and energies, per Co, are from rougher runs with fewer k-points, on the structure relaxed from parallel spins. With the two compared states relaxed and with the full k-points, the best other state lies 151 meV per Co higher. The list leaves out further states, from +224 up.", "The ground state leaves out spin–orbit coupling, which is strong on Rh, and can change or remove the moments, and with them the order and any gap."]}}